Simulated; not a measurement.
{"formula": "Sb3TeS6", "space_group": "P2_1/m", "property": "phonon spectrum", "method": {"name": "harmonic phonons by finite displacements in r²SCAN+rVV10", "program": "Our DFT code for the forces and phonopy 4.13 for the interpolation, with our own scripts for the force constants and sums", "known_error": "In our tests of r²SCAN, 11 of 136 crystals with a measured structure had an imaginary mode, and in 7 crystals whose lowest mode was at 20i to 73i cm⁻¹, VASP's lay within 9 cm⁻¹ of it."}, "notes": ["The force constants are from frozen waves at 10 distinct wavevectors, on a superlattice that is at least 16 Å across.", "The k-mesh stands for a supercell 40 Å across, and not the 48 or more that we aim at in a metal, to keep within our limits on one calculation's memory and time.", "The electrons are smeared by 0.15 eV, which weakens any anomaly that comes from the Fermi surface.", "The zone's boundary is listed only where a wave doubles the cell.", "In a metal an imaginary mode can depend on the functional: in our test on a compound without moments, one of about 70i cm⁻¹ in r²SCAN was a real 75 in PBEsol.", "The k-points can move a metal's low modes far: in our tests a denser mesh raised one by half in one metal, and made a large imaginary one real in another.", "The dispersion's lines are in the reciprocal axes of the conventional cell, and run from Γ up to the wave that doubles the primitive cell. A point with * is interpolated, which is least sure for the lowest branches, and can make a real mode imaginary.", "A negative frequency is an imaginary one.", "Wavevectors q are in the reciprocal axes of the conventional cell.", "The values leave out spin–orbit coupling."], "caution": "Some of these results are doubtful; see the notes after them.", "structure": {"cell": {"a": 12.329, "b": 4.098, "c": 11.532, "beta": 114.3}, "sites": [["Sb", "2e", 0.0634, 0.25, 0.3544], ["Sb", "2e", 0.4018, 0.25, 0.8579], ["Sb", "2e", 0.6397, 0.25, 0.5379], ["Te", "2e", 0.8431, 0.25, 0.016], ["S", "2e", 0.0443, 0.25, 0.8927], ["S", "2e", 0.2386, 0.25, 0.2982], ["S", "2e", 0.4353, 0.25, 0.0828], ["S", "2e", 0.4885, 0.25, 0.6277], ["S", "2e", 0.762, 0.25, 0.1745], ["S", "2e", 0.8737, 0.25, 0.4983]], "relaxed_in": "r²SCAN+rVV10", "starting_structure": "a calculated one from the Alexandria database"}, "values": {"has_imaginary_modes": true, "most_imaginary_frequency_cm-1": -118, "most_imaginary_at": "q = (1/2, 0, 1/2)", "highest_frequency_cm-1": 354, "optical_frequencies_at_gamma_cm-1": [-118, -107, -33, -30, 6, 28, 30, 33, 35, 37, 38, 48, 53, 55, 62, 66, 68, 76, 82, 90, 98, 101, 104, 119, 121, 127, 136, 146, 161, 162, 168, 170, 180, 190, 194, 196, 202, 202, 204, 211, 213, 219, 224, 234, 234, 257, 257, 266, 270, 281, 284, 301, 306, 323, 323, 340, 352], "frequencies_at_zone_boundary_cm-1": {"q = (1/2, 0, 1/2)": [-118, -108, -34, -28, 7, 18, 22, 26, 27, 33, 33, 35, 40, 42, 42, 46, 51, 56, 64, 66, 76, 85, 89, 94, 100, 104, 118, 126, 137, 142, 154, 160, 163, 168, 176, 178, 191, 195, 196, 202, 204, 206, 210, 211, 220, 229, 230, 236, 255, 257, 266, 272, 286, 286, 292, 315, 320, 326, 341, 354], "q = (1/2, 0, 0)": [-118, -108, -34, -29, 4, 11, 13, 19, 20, 28, 34, 35, 35, 41, 52, 54, 54, 55, 62, 66, 69, 86, 90, 96, 101, 105, 118, 125, 136, 141, 156, 158, 159, 171, 175, 178, 194, 195, 201, 202, 204, 204, 210, 215, 220, 226, 232, 238, 255, 257, 264, 273, 284, 288, 300, 307, 323, 327, 340, 352], "q = (0, 0, 1/2)": [-117, -109, -36, -28, 12, 20, 21, 22, 22, 31, 31, 34, 38, 38, 41, 50, 54, 61, 69, 70, 74, 83, 90, 98, 99, 105, 119, 121, 128, 137, 146, 160, 162, 169, 172, 178, 194, 194, 195, 200, 202, 204, 211, 211, 221, 226, 230, 235, 257, 257, 266, 269, 282, 284, 299, 313, 318, 326, 341, 354], "q = (0, 1/2, 0)": [-78, -78, -65, -65, -62, -62, 44, 44, 58, 58, 60, 60, 61, 61, 74, 74, 79, 79, 93, 93, 97, 97, 106, 106, 128, 128, 140, 140, 142, 142, 165, 165, 178, 178, 185, 185, 190, 190, 191, 191, 208, 208, 209, 209, 218, 218, 222, 222, 225, 225, 241, 241, 285, 285, 298, 298, 315, 315, 331, 331], "q = (1/2, 1/2, 0)": [-77, -77, -65, -65, -63, -63, 47, 47, 54, 54, 62, 62, 63, 63, 74, 74, 77, 77, 93, 93, 99, 99, 109, 109, 130, 130, 142, 142, 144, 144, 160, 160, 173, 173, 182, 182, 191, 191, 197, 197, 208, 208, 209, 209, 215, 215, 220, 220, 229, 229, 241, 241, 284, 284, 300, 300, 315, 315, 331, 331], "q = (0, 1/2, 1/2)": [-77, -77, -66, -66, -62, -62, 48, 48, 55, 55, 60, 60, 60, 60, 74, 74, 80, 80, 91, 91, 98, 98, 106, 106, 130, 130, 140, 140, 142, 142, 164, 164, 179, 179, 184, 184, 190, 190, 191, 191, 208, 208, 212, 212, 218, 218, 219, 219, 227, 227, 238, 238, 285, 285, 298, 298, 315, 315, 331, 331], "q = (1/2, 1/2, 1/2)": [-77, -77, -66, -66, -63, -63, 49, 49, 54, 54, 60, 60, 62, 62, 73, 73, 80, 80, 91, 91, 99, 99, 110, 110, 130, 130, 141, 141, 144, 144, 161, 161, 173, 173, 182, 182, 191, 191, 197, 197, 209, 209, 210, 210, 215, 215, 219, 219, 230, 230, 238, 238, 284, 284, 300, 300, 316, 316, 331, 331]}, "dispersion_cm-1": {"(ζ, 0, 0)": {"ζ = 0": [-118, -107, -33, -30, 0, 0, 0, 6, 28, 30, 33, 35, 37, 38, 49, 53, 55, 62, 66, 68, 76, 82, 90, 98, 101, 104, 119, 121, 127, 136, 146, 161, 161, 168, 170, 180, 190, 194, 196, 202, 202, 204, 211, 213, 219, 224, 234, 234, 257, 257, 266, 270, 281, 284, 301, 306, 323, 323, 340, 352], "ζ = 1/4*": [-118, -107, -34, -29, 4, 4, 20, 20, 24, 27, 30, 34, 36, 38, 50, 51, 55, 63, 64, 65, 73, 85, 91, 97, 100, 105, 118, 125, 132, 136, 153, 160, 165, 169, 170, 179, 192, 194, 201, 202, 202, 204, 210, 211, 219, 226, 232, 237, 256, 257, 266, 271, 282, 286, 300, 307, 323, 326, 341, 352], "ζ = 1/2": [-118, -108, -34, -29, 4, 11, 13, 19, 20, 28, 34, 35, 35, 41, 52, 54, 54, 55, 62, 66, 69, 86, 90, 96, 101, 105, 118, 125, 136, 141, 156, 158, 159, 171, 175, 178, 194, 195, 201, 202, 204, 204, 210, 215, 220, 226, 232, 238, 255, 257, 264, 273, 284, 288, 300, 307, 323, 327, 340, 352]}, "(0, ζ, 0)": {"ζ = 0": [-118, -107, -33, -30, 0, 0, 0, 6, 28, 30, 33, 35, 37, 38, 49, 53, 55, 62, 66, 68, 76, 82, 90, 98, 101, 104, 119, 121, 127, 136, 146, 161, 161, 168, 170, 180, 190, 194, 196, 202, 202, 204, 211, 213, 219, 224, 234, 234, 257, 257, 266, 270, 281, 284, 301, 306, 323, 323, 340, 352], "ζ = 1/4*": [-26, 13, 25, 25, 38, 38, 41, 43, 47, 51, 57, 58, 62, 63, 65, 70, 75, 80, 88, 89, 91, 91, 92, 109, 112, 116, 122, 128, 137, 139, 142, 149, 152, 155, 162, 181, 181, 195, 199, 200, 202, 209, 212, 212, 218, 223, 228, 232, 245, 246, 260, 261, 285, 286, 296, 305, 322, 325, 331, 337], "ζ = 1/2": [-78, -78, -65, -65, -62, -62, 44, 44, 58, 58, 60, 60, 61, 61, 74, 74, 79, 79, 93, 93, 97, 97, 106, 106, 128, 128, 140, 140, 142, 142, 165, 165, 178, 178, 185, 185, 190, 190, 191, 191, 208, 208, 209, 209, 218, 218, 222, 222, 225, 225, 241, 241, 285, 285, 298, 298, 315, 315, 331, 331]}, "(0, 0, ζ)": {"ζ = 0": [-118, -107, -33, -30, 0, 0, 0, 6, 28, 30, 33, 35, 37, 38, 49, 53, 55, 62, 66, 68, 76, 82, 90, 98, 101, 104, 119, 121, 127, 136, 146, 161, 161, 168, 170, 180, 190, 194, 196, 202, 202, 204, 211, 213, 219, 224, 234, 234, 257, 257, 266, 270, 281, 284, 301, 306, 323, 323, 340, 352], "ζ = 1/4*": [-118, -108, -35, -29, 7, 12, 12, 18, 26, 28, 31, 35, 35, 41, 46, 52, 54, 62, 68, 69, 76, 83, 90, 99, 99, 105, 119, 121, 128, 137, 146, 160, 162, 169, 170, 179, 192, 194, 197, 201, 202, 204, 211, 212, 220, 225, 232, 235, 257, 257, 267, 269, 282, 284, 299, 310, 320, 326, 341, 353], "ζ = 1/2": [-117, -109, -36, -28, 12, 20, 21, 22, 22, 31, 31, 34, 38, 38, 41, 50, 54, 61, 69, 70, 74, 83, 90, 98, 99, 105, 119, 121, 128, 137, 146, 160, 162, 169, 172, 178, 194, 194, 195, 200, 202, 204, 211, 211, 221, 226, 230, 235, 257, 257, 266, 269, 282, 284, 299, 313, 318, 326, 341, 354]}}, "density_of_states": {"bin_width_cm-1": 20, "percent_of_modes": [2, 6, 9, 9, 6, 5, 6, 6, 6, 7, 8, 6, 4, 2, 5, 3, 5, 1], "percent_imaginary": 5.4}, "mean_frequency_cm-1": null, "zero_point_energy_meV_per_atom": null, "vibrational_entropy_J_per_K_mol_atoms": null, "isochoric_heat_capacity_J_per_K_mol_atoms": null}, "ground_state": {"method": "r²SCAN+rVV10", "program": "our DFT code", "energy_above_hull_meV_per_atom": 102, "magnetic_order": "none"}, "notes_on_the_results": {"notes": ["The imaginary modes weren't calculated again with more k-points, although too few can make one where the bands are steep.", "There are imaginary modes at 10 of the 10 wavevectors that were calculated. The lowest calculated mode is 118i cm⁻¹ at q = (1/2, 0, 1/2). It has 68% of its kinetic energy on S and 30% on Te, and moves the atoms mostly along b. S moves furthest. So the crystal, as calculated, would distort at 0 K, unless zero-point motion prevents it. Heat can make such a structure stable, which harmonic phonons can't show.", "The sums over the modes don't count as values, since they need every mode to be real. With every imaginary mode, which is 5.4% of all, taken as a real one of the same size, the sums over the zone give a mean frequency of 153 cm⁻¹, a zero-point energy of 28.5 meV per atom, and at 298 K an entropy of 39.3 and a heat capacity of 23.5 J/(K·mol of atoms). The lowest gap in the spectrum runs from 273 to 281 cm⁻¹."]}, "run_times": {"this_property": ["Our DFT code, r²SCAN+rVV10 single point, 221 runs: from 25 s (20 atoms, 128 k-points) to 9.1 min (80 atoms, 32 k-points) on 16 vCPUs, summing to 8.5 h.", "phonopy, phonon spectrum and thermal properties from given force constants (20 atoms): 2 s on 4 vCPUs (AMD EPYC).", "phonopy, phonon density of states from given force constants (20 atoms): 2 s on 4 vCPUs (AMD EPYC).", "phonopy, phonon dispersion from given force constants (20 atoms): 2 s on 4 vCPUs (AMD EPYC).", "Together these used 136 vCPU-hours."]}}